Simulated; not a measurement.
{"material": "amorphous Ga₀.₈Zn₀.₂O₁.₄ on InP", "family": "amorphous insulators on silicon, germanium and other cubic channels", "design": {"channel": "InP", "host": "Ga", "guest": "Zn", "share": 0.2, "nitrogen": 0}, "what": "one cell of amorphous Ga₀.₈Zn₀.₂O₁.₄", "formula": "Ga44Zn11O77", "method": "Quenched from the melt with the learned potential PET-MAD, which also gave the vibrations, and relaxed with its cell in r²SCAN (our DFT code). The gap with vibrations is from one snapshot, so its difference from the gap at rest is noisy. A gap is at Γ. It passes over one filled level for every 20 anions, and up to as many empty ones that are spread over fewer than ten atoms. The optical permittivity is from r²SCAN in VASP.", "check_against_measurements": {"summary": "This method failed its check, against internal photoemission from one group on 12 channels and photoemission from seven groups on silicon. Between channels, a change in the insulator's conduction edge over the channel's valence edge was 0.68 eV off (root mean square), where 0.5 was allowed and predicting no change gives 0.70. A change of insulator was 0.69 eV off for electrons, against 0.64, and 0.87 for holes, against 0.92. Without silica, both were about twice as far off as predicting no change. Against internal photoemission, the conduction edges of insulators other than silica lay 0.5 eV too low on silicon, on average, and 0.5 eV too high on germanium. Barriers for holes were 0.7 eV too high on average, and Al₂O₃'s and HfO₂'s on silicon 0.9 to 2.3 eV too high. Nine of the alloy channels weren't compared, SiGe among them. The channel's gap, which the barrier for electrons subtracts, is unchecked, as are the density, the permittivity and the bonds.", "properties": {}}, "caveats": ["By our own rule, a cell is partly crystallised if its cations' strongest Bragg peak is over half a perfect crystal's. Glassy ones have 0.15 to 0.4 of it, and some lie between.", "The hybrid's gaps of these glasses can miss those of real films by about 2 eV either way. Silica's is 9.9 eV against a measured 8.9 (Afanas'ev and Stesmans, 2000)."], "quench_ps": 15.0, "partly_crystallised": false, "density_g_cm3": 5.003, "optical_permittivity_zz": 3.438, "gap_ev": {"r2scan": 2.429, "hse06": 3.609, "dielectric_dependent_pbe0": 4.76, "dielectric_dependent_pbe0_with_vibrations": 4.549}, "cations": {"Ga": {"anions_around": 4.341, "median_bond_angstrom": 1.872}, "Zn": {"anions_around": 4.091, "median_bond_angstrom": 1.973}}, "largest_force_left_ev_angstrom": 0.04, "structure_from_learned_potential": {"lattice_angstrom": [[11.846, 0.0, 0.0], [0.0, 11.846, 0.0], [0.0, 0.0, 11.846]], "sites_fractional": [["O", 0.1852, 0.9189, 0.9328], ["O", 0.1114, 0.7981, 0.7045], ["O", 0.8566, 0.0119, 0.9446], ["Ga", 0.5691, 0.339, 0.5232], ["Ga", 0.459, 0.2093, 0.3456], ["Zn", 0.8273, 0.2674, 0.9674], ["O", 0.6838, 0.1865, 0.994], ["O", 0.8497, 0.5675, 0.037], ["Ga", 0.2081, 0.2735, 0.7573], ["O", 0.5524, 0.8621, 0.5043], ["Ga", 0.0227, 0.3088, 0.5551], ["Zn", 0.4355, 0.34, 0.7679], ["O", 0.8451, 0.3198, 0.8127], ["Ga", 0.0764, 0.8772, 0.8296], ["Zn", 0.473, 0.4897, 0.105], ["O", 0.4848, 0.1902, 0.7737], ["Ga", 0.537, 0.7789, 0.3757], ["Zn", 0.4574, 0.6607, 0.7752], ["O", 0.1314, 0.3623, 0.4625], ["Ga", 0.7348, 0.0469, 0.0414], ["Ga", 0.0715, 0.6291, 0.9004], ["Ga", 0.7158, 0.5334, 0.1097], ["O", 0.7015, 0.3665, 0.1598], ["Zn", 0.8785, 0.4979, 0.3357], ["O", 0.0177, 0.9956, 0.7432], ["O", 0.9933, 0.5612, 0.4217], ["Ga", 0.0728, 0.9631, 0.3809], ["O", 0.6281, 0.6635, 0.4329], ["O", 0.4265, 0.5008, 0.7795], ["O", 0.9476, 0.7423, 0.5519], ["O", 0.5606, 0.0475, 0.6305], ["O", 0.9365, 0.4152, 0.6362], ["O", 0.8194, 0.9699, 0.5522], ["O", 0.1709, 0.6913, 0.4182], ["O", 0.0194, 0.772, 0.9436], ["Zn", 0.4279, 0.8182, 0.5982], ["O", 0.734, 0.7095, 0.8979], ["Ga", 0.6471, 0.6047, 0.5803], ["Zn", 0.3031, 0.4951, 0.895], ["Ga", 0.1976, 0.332, 0.2487], ["O", 0.2258, 0.9313, 0.358], ["O", 0.59, 0.708, 0.6836], ["Ga", 0.659, 0.9691, 0.5397], ["Ga", 0.953, 0.2402, 0.2276], ["O", 0.4182, 0.9669, 0.8301], ["O", 0.6666, 0.9082, 0.7871], ["O", 0.6855, 0.0665, 0.4177], ["O", 0.4401, 0.2499, 0.5143], ["O", 0.4918, 0.7516, 0.9035], ["Ga", 0.2186, 0.5852, 0.135], ["O", 0.0611, 0.9734, 0.5348], ["Ga", 0.4115, 0.0594, 0.6994], ["O", 0.5454, 0.4871, 0.563], ["O", 0.4458, 0.0546, 0.3667], ["Ga", 0.8099, 0.9815, 0.7961], ["Ga", 0.9626, 0.4823, 0.0917], ["O", 0.5922, 0.8749, 0.268], ["O", 0.0968, 0.2185, 0.2652], ["Ga", 0.9653, 0.4162, 0.8016], ["O", 0.2962, 0.3465, 0.6526], ["O", 0.6223, 0.9341, 0.0224], ["Ga", 0.0156, 0.7157, 0.4168], ["O", 0.0883, 0.565, 0.0462], ["O", 0.5112, 0.5143, 0.2638], ["Ga", 0.254, 0.7782, 0.3198], ["O", 0.0844, 0.2211, 0.6693], ["O", 0.9656, 0.5728, 0.8004], ["O", 0.2116, 0.3266, 0.0865], ["Ga", 0.6013, 0.6621, 0.9646], ["Ga", 0.5981, 0.2586, 0.1023], ["O", 0.3445, 0.1052, 0.0201], ["O", 0.903, 0.1758, 0.0928], ["Ga", 0.3403, 0.2548, 0.0215], ["Ga", 0.2848, 0.0331, 0.903], ["O", 0.256, 0.1067, 0.7559], ["O", 0.6215, 0.6919, 0.1147], ["O", 0.0998, 0.1483, 0.9433], ["Ga", 0.5467, 0.8991, 0.8872], ["O", 0.604, 0.5099, 0.0002], ["Zn", 0.8631, 0.7297, 0.9972], ["O", 0.5837, 0.3013, 0.3728], ["Ga", 0.6223, 0.16, 0.7142], ["Ga", 0.9921, 0.0704, 0.0179], ["Ga", 0.842, 0.0978, 0.4385], ["O", 0.8655, 0.8421, 0.7457], ["O", 0.7521, 0.0068, 0.1917], ["O", 0.8974, 0.2098, 0.5423], ["O", 0.9527, 0.4037, 0.2222], ["Zn", 0.3818, 0.5084, 0.6166], ["O", 0.2101, 0.7409, 0.1726], ["O", 0.8338, 0.222, 0.3264], ["O", 0.349, 0.6867, 0.6474], ["Ga", 0.9466, 0.5929, 0.6307], ["Ga", 0.1022, 0.2982, 0.9777], ["O", 0.5569, 0.1567, 0.2129], ["Ga", 0.643, 0.5437, 0.3375], ["Ga", 0.8225, 0.2635, 0.6701], ["O", 0.2165, 0.4942, 0.2638], ["O", 0.3221, 0.2858, 0.3326], ["O", 0.2109, 0.6208, 0.8373], ["Ga", 0.1311, 0.0728, 0.6403], ["O", 0.3371, 0.5509, 0.0448], ["Ga", 0.1522, 0.5263, 0.4593], ["O", 0.4642, 0.3263, 0.0766], ["O", 0.1126, 0.3743, 0.8368], ["O", 0.0238, 0.9591, 0.1203], ["O", 0.0007, 0.8327, 0.318], ["O", 0.7694, 0.1226, 0.743], ["O", 0.6704, 0.2853, 0.63], ["O", 0.7643, 0.5807, 0.2485], ["O", 0.11, 0.5711, 0.6104], ["Ga", 0.2843, 0.2942, 0.4984], ["Ga", 0.7216, 0.322, 0.3112], ["Ga", 0.6745, 0.8331, 0.1401], ["O", 0.7862, 0.6195, 0.6505], ["Ga", 0.1976, 0.6741, 0.6883], ["O", 0.8295, 0.8118, 0.1356], ["O", 0.9625, 0.369, 0.9862], ["O", 0.9447, 0.0377, 0.3313], ["O", 0.3103, 0.3203, 0.8814], ["O", 0.3451, 0.9585, 0.5939], ["O", 0.7397, 0.4414, 0.4145], ["O", 0.3955, 0.722, 0.3519], ["O", 0.3072, 0.4903, 0.476], ["Ga", 0.6115, 0.0308, 0.2853], ["Ga", 0.3216, 0.0247, 0.4526], ["O", 0.2283, 0.1361, 0.5123], ["Zn", 0.1293, 0.8428, 0.0722], ["Ga", 0.7331, 0.7502, 0.7489], ["Ga", 0.9538, 0.8865, 0.6183], ["Ga", 0.9016, 0.9252, 0.217], ["Zn", 0.3778, 0.5426, 0.3448]]}, "structure_after_r2scan": {"lattice_angstrom": [[11.688, -0.073, -0.19], [-0.073, 11.751, 0.062], [-0.19, 0.062, 12.133]], "sites_fractional": [["O", 0.1859, 0.9203, 0.9333], ["O", 0.1127, 0.8012, 0.7099], ["O", 0.8564, 0.0138, 0.9472], ["Ga", 0.5663, 0.3393, 0.5244], ["Ga", 0.4565, 0.2061, 0.3489], ["Zn", 0.8257, 0.2684, 0.964], ["O", 0.6813, 0.1895, 0.9991], ["O", 0.8493, 0.5717, 0.0452], ["Ga", 0.2085, 0.2761, 0.7574], ["O", 0.5491, 0.8632, 0.4953], ["Ga", 0.019, 0.31, 0.5573], ["Zn", 0.4394, 0.3382, 0.7686], ["O", 0.8411, 0.3201, 0.8123], ["Ga", 0.0746, 0.8798, 0.8295], ["Zn", 0.4749, 0.4903, 0.1103], ["O", 0.4887, 0.1869, 0.7683], ["Ga", 0.5347, 0.7784, 0.3716], ["Zn", 0.4589, 0.662, 0.771], ["O", 0.1267, 0.3634, 0.4674], ["Ga", 0.7359, 0.0481, 0.0416], ["Ga", 0.0733, 0.6321, 0.8983], ["Ga", 0.7166, 0.5342, 0.1162], ["O", 0.7001, 0.3679, 0.1691], ["Zn", 0.8827, 0.4959, 0.3311], ["O", 0.0136, 0.9974, 0.7421], ["O", 0.9847, 0.5575, 0.4366], ["Ga", 0.0702, 0.9601, 0.389], ["O", 0.6291, 0.6646, 0.4326], ["O", 0.4309, 0.5005, 0.7797], ["O", 0.9474, 0.7426, 0.5546], ["O", 0.5619, 0.0422, 0.6284], ["O", 0.9335, 0.413, 0.6397], ["O", 0.8182, 0.9687, 0.5472], ["O", 0.1644, 0.6854, 0.4144], ["O", 0.0183, 0.7738, 0.9413], ["Zn", 0.434, 0.8164, 0.596], ["O", 0.735, 0.7015, 0.8938], ["Ga", 0.6442, 0.6083, 0.5783], ["Zn", 0.3108, 0.4965, 0.8945], ["Ga", 0.2044, 0.3331, 0.2386], ["O", 0.2218, 0.9263, 0.366], ["O", 0.5871, 0.7144, 0.6765], ["Ga", 0.6565, 0.9719, 0.5328], ["Ga", 0.9525, 0.2437, 0.2264], ["O", 0.4193, 0.9641, 0.8285], ["O", 0.669, 0.9081, 0.7948], ["O", 0.6853, 0.0675, 0.4123], ["O", 0.4367, 0.2478, 0.5162], ["O", 0.494, 0.7468, 0.8998], ["Ga", 0.2261, 0.5905, 0.1276], ["O", 0.0588, 0.9723, 0.5385], ["Ga", 0.4112, 0.0561, 0.6988], ["O", 0.5433, 0.4873, 0.5646], ["O", 0.4387, 0.0526, 0.3688], ["Ga", 0.815, 0.9818, 0.7996], ["Ga", 0.9666, 0.4846, 0.0894], ["O", 0.5928, 0.872, 0.2637], ["O", 0.1, 0.2216, 0.2585], ["Ga", 0.9628, 0.4179, 0.8028], ["O", 0.2969, 0.3461, 0.6526], ["O", 0.6212, 0.9335, 0.023], ["Ga", 0.0084, 0.7133, 0.422], ["O", 0.0924, 0.5667, 0.0405], ["O", 0.5108, 0.516, 0.2666], ["Ga", 0.2481, 0.7755, 0.3199], ["O", 0.0833, 0.2214, 0.6696], ["O", 0.9655, 0.5747, 0.7981], ["O", 0.2148, 0.3249, 0.0807], ["Ga", 0.6034, 0.654, 0.9615], ["Ga", 0.5986, 0.2585, 0.1067], ["O", 0.3506, 0.1033, 0.0146], ["O", 0.9025, 0.1779, 0.0931], ["Ga", 0.3415, 0.2534, 0.0183], ["Ga", 0.2902, 0.0305, 0.8988], ["O", 0.256, 0.1047, 0.7548], ["O", 0.6216, 0.6884, 0.1084], ["O", 0.0957, 0.1488, 0.9438], ["Ga", 0.5488, 0.8963, 0.888], ["O", 0.605, 0.5032, 0.0042], ["Zn", 0.863, 0.7327, 0.9978], ["O", 0.5828, 0.2985, 0.3793], ["Ga", 0.6251, 0.1564, 0.7096], ["Ga", 0.9932, 0.0723, 0.024], ["Ga", 0.8444, 0.0985, 0.4365], ["O", 0.8643, 0.8421, 0.7444], ["O", 0.7542, 0.0091, 0.1904], ["O", 0.8929, 0.2103, 0.542], ["O", 0.957, 0.4085, 0.2191], ["Zn", 0.3798, 0.5066, 0.6177], ["O", 0.209, 0.7435, 0.1722], ["O", 0.8375, 0.2246, 0.3262], ["O", 0.3474, 0.6854, 0.6458], ["Ga", 0.9435, 0.592, 0.6306], ["Ga", 0.1005, 0.2992, 0.9746], ["O", 0.5554, 0.1569, 0.2161], ["Ga", 0.6464, 0.5459, 0.3391], ["Ga", 0.8246, 0.2648, 0.6701], ["O", 0.2269, 0.4946, 0.2498], ["O", 0.3222, 0.289, 0.3345], ["O", 0.2136, 0.622, 0.8389], ["Ga", 0.13, 0.0736, 0.6407], ["O", 0.3435, 0.5573, 0.0401], ["Ga", 0.1496, 0.5272, 0.472], ["O", 0.463, 0.3264, 0.0818], ["O", 0.1119, 0.3729, 0.8362], ["O", 0.0266, 0.9598, 0.1247], ["O", 0.9931, 0.8304, 0.3237], ["O", 0.7746, 0.1209, 0.7401], ["O", 0.6704, 0.2842, 0.6287], ["O", 0.7659, 0.5866, 0.2519], ["O", 0.1104, 0.5721, 0.6161], ["Ga", 0.2816, 0.2952, 0.4982], ["Ga", 0.7193, 0.3203, 0.317], ["Ga", 0.6722, 0.8307, 0.1384], ["O", 0.7836, 0.6202, 0.6523], ["Ga", 0.1985, 0.6775, 0.694], ["O", 0.8292, 0.8149, 0.1315], ["O", 0.9619, 0.3734, 0.9841], ["O", 0.9458, 0.0385, 0.3331], ["O", 0.3158, 0.3198, 0.879], ["O", 0.3447, 0.955, 0.5952], ["O", 0.744, 0.4418, 0.4135], ["O", 0.3915, 0.7188, 0.3493], ["O", 0.3058, 0.4889, 0.4756], ["Ga", 0.6172, 0.0294, 0.2787], ["Ga", 0.3193, 0.0242, 0.4573], ["O", 0.2247, 0.1353, 0.5137], ["Zn", 0.1303, 0.8462, 0.07], ["Ga", 0.7316, 0.75, 0.7501], ["Ga", 0.9483, 0.8877, 0.619], ["Ga", 0.9038, 0.9254, 0.2177], ["Zn", 0.3733, 0.5372, 0.3426]]}, "run_times": ["r²SCAN and HSE06 on the channel's crystal in our DFT code (8 atoms): 28 s on 16 vCPUs (AMD EPYC).", "melt, quench and vibrations of the glass with PET-MAD, 6 runs (132 atoms): 1,485 to 2,927 s each on 4 vCPUs (AMD EPYC, Intel Xeon).", "r²SCAN relaxation of the glass in our DFT code, 6 runs (132 atoms): 307 to 552 s each on 16 vCPUs (Intel Xeon).", "levels of the glass in our DFT code, once with HSE06 and twice with dielectric-dependent PBE0, 6 runs (132 atoms): 483 to 1,425 s each on 16 vCPUs (AMD EPYC, Intel Xeon).", "melt and quench of the insulator on the channel with PET-MAD, 10 runs (280 atoms): 836 to 1,885 s each on 16 vCPUs (AMD EPYC, Intel Xeon).", "r²SCAN relaxation of the stack in our DFT code, 10 runs (280 atoms): 402 to 756 s each on 16 vCPUs (Intel Xeon)."]}